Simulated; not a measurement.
{"formula": "C16H14S2", "space_group": "P-1", "property": "relaxed structure and formation energy", "method": {"name": "r²SCAN+rVV10", "program": "dft", "known_error": "On molecular and organic crystals with hydrogen in our tests, none with a Hubbard U, it put 14 formation energies 0.1 eV per atom below their measured enthalpies, and made volumes 5% too small, on average. Its competing phases and elements may have used any of our builds. Put on one zero, their energies agreed within 0.13 meV per atom in nine of ten, but about one magnetic run in fifty ended in another state."}, "notes": ["The hull is built from a list of measured and predicted phases of these elements, in the same method. Most of those were relaxed by a learned potential and then loosely by DFT, which in a few left the potential's cell as it was.", "The formation energy leaves out zero-point energy, which matters with so much hydrogen.", "The cohesive energy is relative to free atoms, and not to free molecules.", "An organic compound can lie far above the hull and still keep, since its bonds change only over high barriers.", "The groups are judged by their atoms' distances, and leave out bonds to metals.", "A label such as C1 counts that element's sites, in the structure's order.", "The formation energy is relative to graphite, H₂ molecules and orthorhombic S₈.", "Our list of phases has no other structure of this formula, so none was compared.", "In a crystal of molecules, the gap in r²SCAN+rVV10 was typically 35 to 45% narrower than by G₀W₀ in our tests."], "structure": {"cell": {"a": 5.973, "b": 9.085, "c": 11.066, "alpha": 79.02, "beta": 77.1, "gamma": 89.62}, "sites": [["C", "2i", 0.0411, 0.0379, 0.1934], ["C", "2i", 0.0512, 0.054, 0.3308], ["C", "2i", 0.0861, 0.7939, 0.2414], ["C", "2i", 0.0947, 0.809, 0.379], ["C", "2i", 0.1166, 0.0871, 0.6154], ["C", "2i", 0.1254, 0.1031, 0.7527], ["C", "2i", 0.2168, 0.5009, 0.819], ["C", "2i", 0.2343, 0.5301, 0.6731], ["C", "2i", 0.2535, 0.9339, 0.1875], ["C", "2i", 0.2618, 0.9501, 0.3246], ["C", "2i", 0.3647, 0.6474, 0.802], ["C", "2i", 0.3832, 0.6775, 0.6553], ["C", "2i", 0.3934, 0.415, 0.3613], ["C", "2i", 0.4095, 0.444, 0.2155], ["C", "2i", 0.4406, 0.4096, 0.8021], ["C", "2i", 0.4579, 0.4378, 0.6559], ["H", "2i", 0.0387, 0.1597, 0.3642], ["H", "2i", 0.0611, 0.4701, 0.8926], ["H", "2i", 0.1019, 0.6908, 0.2046], ["H", "2i", 0.1167, 0.7167, 0.4536], ["H", "2i", 0.0907, 0.5191, 0.6292], ["H", "2i", 0.2652, 0.0961, 0.5364], ["H", "2i", 0.279, 0.1213, 0.786], ["H", "2i", 0.2376, 0.3808, 0.4341], ["H", "2i", 0.2697, 0.4304, 0.1696], ["H", "2i", 0.3606, 0.7857, 0.5977], ["H", "2i", 0.4003, 0.9447, 0.1075], ["H", "2i", 0.4181, 0.972, 0.3545], ["H", "2i", 0.4632, 0.3036, 0.862], ["H", "2i", 0.4943, 0.3528, 0.5975], ["S", "2i", 0.0231, 0.1837, 0.0644], ["S", "2i", 0.321, 0.7738, 0.9079]], "relaxed_in": "r²SCAN+rVV10", "before_relaxation": {"source": "a measured one from the Crystallography Open Database", "space_group": "P-1", "cell": {"a": 6.131, "b": 9.271, "c": 11.29, "alpha": 79.08, "beta": 77.33, "gamma": 88.98}, "sites": [["C", "2i", 0.0353, 0.0381, 0.1963], ["C", "2i", 0.0405, 0.0502, 0.3317], ["C", "2i", 0.0815, 0.7988, 0.24], ["C", "2i", 0.0855, 0.8106, 0.3754], ["C", "2i", 0.1211, 0.0868, 0.6196], ["C", "2i", 0.1244, 0.0993, 0.7551], ["C", "2i", 0.217, 0.5049, 0.8201], ["C", "2i", 0.2405, 0.5325, 0.6771], ["C", "2i", 0.2428, 0.9355, 0.1909], ["C", "2i", 0.2463, 0.948, 0.3263], ["C", "2i", 0.3595, 0.6476, 0.805], ["C", "2i", 0.3839, 0.6755, 0.6612], ["C", "2i", 0.3992, 0.4169, 0.3518], ["C", "2i", 0.4206, 0.4437, 0.2084], ["C", "2i", 0.435, 0.4142, 0.8073], ["C", "2i", 0.4579, 0.4406, 0.6639], ["H", "2i", 0.026, 0.1413, 0.3646], ["H", "2i", 0.078, 0.4766, 0.882], ["H", "2i", 0.096, 0.7077, 0.2072], ["H", "2i", 0.1034, 0.728, 0.4406], ["H", "2i", 0.1185, 0.5234, 0.6354], ["H", "2i", 0.2524, 0.0955, 0.5509], ["H", "2i", 0.2585, 0.1162, 0.785], ["H", "2i", 0.2605, 0.3892, 0.4141], ["H", "2i", 0.2983, 0.4344, 0.167], ["H", "2i", 0.3652, 0.77, 0.6088], ["H", "2i", 0.3739, 0.9441, 0.1221], ["H", "2i", 0.3806, 0.9647, 0.356], ["H", "2i", 0.4538, 0.3197, 0.8597], ["H", "2i", 0.4927, 0.3652, 0.6129], ["S", "2i", 0.0198, 0.1827, 0.0707], ["S", "2i", 0.3135, 0.7747, 0.9063]]}}, "values": {"formation_energy_eV_per_atom": 0.344, "energy_above_hull_meV_per_atom": 484, "cohesive_energy_eV_per_atom": 4.73, "band_gap_eV": 3.25, "gap_is_direct": true, "least_direct_gap_eV": 3.25, "density_g_per_cm3": 1.56, "volume_Å3_per_atom": 8.97, "magnetic_order": "none", "covalent_groups_of_non_metals_per_formula_unit": {"C16H14S2": 1}, "dimensions_of_bonding": 0, "is_polar": false, "nearest_neighbours_Å": {"C–H": 1.09, "C–C": 1.56, "C–S": 1.77}, "neighbours": {"C1 and C11": "3 C at 1.56 to 1.57 Å and 1 S at 1.77 Å", "C2, C3, C4, C5, C6, C7, C8, C9, C10, C12, C13, C14, C15 and C16": "1 H at 1.09 Å and 3 C at 1.56 to 1.57 Å", "H1, H2, H3, H4, H5, H6, H7, H8, H9, H10, H11, H12, H13 and H14": "1 C at 1.09 Å", "S1 and S2": "1 C at 1.77 Å and 1 S at 2.05 Å (C–S–S 104 to 105°)"}, "lowest_mixture_of_other_formulas": [{"formula": "CH4", "space_group": "I-43m", "share_of_atoms": 0.547, "formation_energy_eV_per_atom": -0.258, "structure_is_from": "the Materials Project"}, {"formula": "C", "share_of_atoms": 0.391}, {"formula": "S", "share_of_atoms": 0.062}], "energy_above_that_mixture_meV_per_atom": 484}, "measured": ["Measured at an unlisted temperature: a = 6.131 Å, b = 9.271 Å, c = 11.290 Å, α = 79.08°, β = 77.33° and γ = 88.98° (Journal of the American Chemical Society, 2002; COD 4114814). The relaxed volume is 6.6% smaller. In the measured cell, the relaxed fractional coordinates put every atom but H within 0.11 Å of its measured place, and every H within 0.24 Å. A measured place of H is often rough, above all where it was found with X-rays, which hardly see H and put it too near the atom that it is bonded to.", "Measured: volume 10.03 Å³/atom (173 K, diffraction)."], "notes_on_the_results": {"notes": ["DFT reaches this structure both by itself and after a learned potential has taken the relaxation's first steps. No distortion of lower symmetry was looked for, except any that an order of spins or orbitals brings, so the crystal may be unstable against one.", "Its volume ends 7% smaller than in the measured structure from which it began. The calculation leaves out thermal and zero-point expansion.", "The strongest bonds, judged by their lengths, form separate C₁₆H₁₄S₂ groups, and the shortest contact between those is H–H at 2.29 Å. Between atoms other than H it is C–C at 3.33 Å.", "No moments survive from a start with parallel spins.", "The band gap is direct, at the zone-boundary point k = (0.5, 0.5, 0.5). Here k is in the reciprocal axes of the conventional cell."]}, "run_times": {"relaxation_and_ground_state": ["The learned potential PET-MAD, first guess at the structure, which DFT may not use (64 atoms): 53 s on 4 vCPUs (AMD EPYC).", "r²SCAN+rVV10 single point, 2 runs (64 atoms, 16 k-points, spin-polarised): 9 to 35 s each on 16 vCPUs (AMD EPYC).", "r²SCAN+rVV10 relaxation, 4 runs (64 atoms): from 7 s (12 k-points, 7 steps) to 29 s (72 k-points, 2 steps) on 16 vCPUs, summing to 86 s.", "r²SCAN+rVV10 single point with band energies, 2 runs (64 atoms, 20 k-points): 5 s (bands at 7 k-points) and 14 s (bands at 79 k-points) on 16 vCPUs (AMD EPYC).", "Together these used 43 vCPU-minutes."]}}